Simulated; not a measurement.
{"formula": "NaLiO2", "space_group": "P6_3/mmc", "property": "spin–orbit splittings at the band edges", "method": {"name": "r²SCAN with spin–orbit coupling", "program": "dft", "known_error": "In our tests on 11 semiconductors with no atom heavier than tellurium, r²SCAN's split-off energies were typically 5% under the measured ones (in Carrier and Wei, arXiv:cond-mat/0403409), while its gaps are usually too narrow, and its spin splittings have had only one test against measurement (Sakano et al., arXiv:1205.3005)."}, "notes": ["The bands, and so the gap, were made self-consistent with spin–orbit coupling, with no atom moved.", "The crystal has an inversion, which with time reversal keeps every level twofold, so no band's spins are split.", "The remaining notes are on the crystal's structure and ground state.", "The gap in r²SCAN is typically 20 to 30% too narrow, by our tests."], "structure": {"cell": {"a": 3.274, "c": 8.652}, "sites": [["Na", "2a", 0, 0, 0], ["Li", "2c", "1/3", "2/3", 0.25], ["O", "4f", "1/3", "2/3", 0.6626]], "relaxed_in": "r²SCAN", "starting_structure": "a calculated one, made by putting other elements into a structure from the Materials Project or the Crystallography Open Database and relaxing it with the learned potential PET-OMat"}, "values": {"r²SCAN_gap_without_the_coupling_eV": 2.27, "r²SCAN_gap_with_the_coupling_eV": 2.26, "valence_top_at": "Γ", "conduction_bottom_at": "Γ", "valence_spin_splitting_meV": 0, "valence_spin_splitting_coefficient_α_eV_Å": 0, "conduction_spin_splitting_meV": 0, "conduction_spin_splitting_coefficient_α_eV_Å": 0}, "ground_state": {"method": "r²SCAN", "program": "dft", "energy_above_hull_meV_per_atom": 0, "magnetic_order": "none"}, "notes_on_the_results": {"notes": ["Without the coupling, neither edge is a threefold level that lies clear of the other bands, so no split-off energy is given."]}, "run_times": {"this_property": ["r²SCAN+SOC single point with band energies (8 atoms, 147 k-points, with a search for the band edges over many further k-points): 8 s on 16 vCPUs (Intel Xeon)."]}}